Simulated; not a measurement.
{"formula": "CaEu(CN2)Br2", "space_group": "Cm", "property": "effective masses", "method": {"name": "r²SCAN without spin–orbit coupling or phonons, as the bare bands' conductivity masses, averaged over each edge's carriers at 300 K", "program": "The DFT code and BoltzTraP2 26.3.1", "known_error": "We have no test on magnets or on bands as narrow as its holes', whose masses depend strongly on the functional, and whose real carriers often hop as small polarons."}, "notes": ["A carrier's mass is the harmonic mean over directions.", "The distance to the next band is the least at one k-point, among the states within 0.1 eV of the edge.", "A density-of-states mass is that of one band with both spins which would hold as many carriers.", "Spin–orbit coupling on its heavy atoms can change the masses markedly.", "The moments are held in their order, which a real crystal may have lost at 300 K. Another order, even of nearly the same energy, can halve or double a heavy mass.", "Values are capped at 50 mₑ. A heavier mass is only rough, and the interpolation's noise can make it far too light.", "r²SCAN puts europium's filled 4f states too high, so the holes here may be theirs where a real crystal's aren't.", "Coordinates of k are in the reciprocal axes of the conventional cell.", "The remaining notes are on the crystal's structure and ground state.", "r²SCAN can make the volume of a compound of divalent Eu 5% too small.", "r²SCAN puts europium's filled 4f states too high, so the real gap may be much wider than r²SCAN's.", "r²SCAN can choose the wrong magnetic order, or give one to a crystal that really has none."], "caution": "Some of these results are doubtful; see the notes after them.", "structure": {"cell": {"a": 9.731, "b": 4.164, "c": 7.41, "beta": 97.51}, "sites": [["Ca", "2a", 0, 0, 0], ["Eu", "2a", 0.3673, 0, 0.5746], ["C", "2a", 0.686, 0, 0.7989], ["N", "2a", 0.5696, 0, 0.8469], ["N", "2a", 0.8025, 0, 0.7514], ["Br", "2a", 0.0585, 0, 0.434], ["Br", "2a", 0.3134, 0, 0.1347]], "relaxed_in": "r²SCAN", "starting_structure": "a calculated one from the Open Quantum Materials Database"}, "values": {"electron_mass_mₑ": 1.6, "electron_masses_by_direction_mₑ": {"along b": 1.1, "at 6° from [10−1]": 1.9, "at 9° from [101]": 2.3}, "electron_density_of_states_mass_mₑ": 1.8, "effective_density_of_conduction_states_at_300_K_per_cm3": 5.9e+19, "conduction_bottom_at": "zone-boundary point k = (1, 0, 0)", "distance_to_the_next_conduction_band_of_its_spin_eV": 0.12, "distance_to_the_conduction_bottom_of_the_other_spin_eV": 0.27, "hole_mass_mₑ": "over 50", "hole_masses_by_direction_mₑ": {"along a": 36, "along b": 38, "normal to the ab plane": "over 50"}, "hole_density_of_states_mass_mₑ": 18, "effective_density_of_valence_states_at_300_K_per_cm3": 2e+21, "valence_top_at": "zone-boundary point k = (1, 0, 0)", "distance_to_the_next_valence_band_of_its_spin_eV": 0.0, "distance_to_the_valence_top_of_the_other_spin_eV": "over 3"}, "ground_state": {"method": "r²SCAN", "program": "dft", "energy_above_hull_meV_per_atom": 14, "magnetic_order": "ferromagnetic", "kind_of_order_is_decided_in_this_method": false}, "notes_on_the_results": {"notes": ["Holes, whose edge lies at the zone-boundary point k = (1, 0, 0): 35.7 mₑ along a, 38.3 along b and 380 normal to the ab plane, with a harmonic mean of 53. Their density-of-states mass, that of one band with both spins which would hold as many carriers as all their valleys do, is 18.2 mₑ. At the edge's own wavevector, the next band of its spin lies 0.05 eV lower. Among the states within 0.1 eV of the edge, that vertical distance falls to zero. The other spin's edge lies about 3.29 eV lower.", "HSE06 puts the conduction bottom at Γ, so the electrons' masses may differ from these.", "HSE06 puts the valence top at zone-boundary point k = (1, 0, −0.5), so the holes' masses may differ from these.", "The gap of these bands, 1.33 eV, is well under HSE06's, 3.28, so their edges may be other states than the real ones, or have other shapes.", "The remaining notes are on the crystal's structure and ground state.", "The magnetic order is undecided, since the lowest states are too close to rank with confidence.", "The gap depends on the order: in r²SCAN and on the same k-points, another state, with opposed spins and no net moment, has a gap that is 0.08 eV wider."]}, "run_times": {"this_property": ["r²SCAN single point with band energies, 6 runs (7 atoms, 288 k-points, spin-polarised): from 13 s (bands at 1 k-point) to 57 s (bands at 320 k-points) on 16 vCPUs (Intel Xeon), summing to 2.9 min.", "BoltzTraP2, band interpolation and Boltzmann transport (7 atoms, 10 bands, 618 irreducible k-points): 14 s on 4 vCPUs (Intel Xeon).", "Together these used 47 vCPU-minutes."]}}